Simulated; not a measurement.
{"material": "amorphous Ta₂O₅", "defect": "W in place of Ta", "method": "These results are calculated by density functional theory, in the hybrid HSE06 unless a key names another functional. The film is modelled by 6 periodic cells, with no surface, which were chosen from 8 for a low energy and a wide gap. First the learned potential PET-MAD-S 1.6 quenched them from the melt at about 70 K/ps, with springs to keep hot anions from pairing. r²SCAN then aged each by keeping whichever of over 100 local disturbances lowered it, and r²SCAN+rVV10 relaxed it to zero stress. Plain r²SCAN then relaxed its atoms once more. Each site is a random Ta atom of a cell. The film only relaxes about the defect, and isn't melted or annealed with it, so an impurity that was there during growth may be bonded otherwise. Our plane-wave PAW DFT code relaxed each charge at fixed volume and spin, first in r²SCAN (500 eV) from distorted starts and from the neighbouring charges' structures, and then in HSE06 (450 eV) from the best of those, at Γ. Spin–orbit coupling and zero-point motion are left out. Charged cells have Kumagai and Oba's correction, and vertical levels that of Gake et al., both in our own code, with the film's dielectric constants from perturbation theory in r²SCAN, at Γ in one to three of its cells.", "known_error": "In our tests, mostly on vacancies, H and main-group guests in oxides and nitrides, a site's thermodynamic level in HSE06 moved by 0.05 eV in VASP at the same structures (root mean square), by 0.2 in a cell four times as large, and by 0.2 with 60% more starts, which moved a mean of six sites by 0.1. Most hardly moved, and a few by 1 eV or more. Those starts moved HSE06's vertical levels by 0.4 eV, and formation energies in both HSE06 and r²SCAN by 0.2, apart from two sites in Si₃N₄. Where we compared them, HSE06's gaps of such cells lay from about 1.5 eV under measured ones (SiO₂ and AlN) to about 1 over (Nb₂O₅), so whether a level near an edge is in a real film's gap isn't settled.", "check_against_measurements": "In HSE06, eleven vertical levels in amorphous oxides were 0.9 eV from measured absorption, photoemission and detrapping energies (root mean square), which misses our bar of 0.6, though an absorption also has the attraction that these leave out. The error in a change was 1.2 eV, against 2.1 for predicting none. HSE06's thermodynamic levels in two silicate glasses failed against redox potentials in melts: under 80% of pairs were in order, and changes were worse than predicting none. A melt compensates each charge and these cells don't, and the errors follow the defect's charge, by about 1 eV for each unit.", "definitions": "A level is the Fermi level at which two relaxed charges are equal in energy, whatever barrier lies between them. A vertical level keeps the atoms of its first charge, and has no attraction between electron and hole. Each method's edges are its own highest filled and lowest empty levels of the same cell with nothing added. They can be tail states, and they and the film's own traps can lie on the miscoordinated atoms that a fast quench leaves. U is the level at which a charge gains an electron less that at which it loses one. It is given only at sites where every carrier is on or beside the defect, and the spin on the W changes in both steps with no bond between anions made or broken, so its mean needn't be the difference of the mean levels. A carrier counts as spread if under about half of it lies in a sphere of 15 atoms' volume. So small a cell can't hold a shallow, hydrogen-like state. A state with no unpaired electron is spin-restricted. Each method has its own state of each charge, which is the lowest that it found, except that one with a spread carrier has to be 0.7 eV lower to count, and one with a carrier trapped elsewhere 0.5 eV. Charges that weren't tried can be lower, as the film itself can trap further carriers. A bond is any contact within 0.45 Å of the covalent radii's sum that no third atom bridges at over 80°. Formation energies have the Fermi level at the method's own valence edge, and exchange atoms with bcc W and bcc Ta. They leave out what the glass itself gained, where undoing the defect shows a gain. If the W held all the change, its formal valence would be the charge plus 5. An atom's spin or share is that in its Voronoi cell.", "charges_tried": ["+1", "0", "−1", "−2"], "site": "3 of 6", "place_angstrom": [7.98, 7.63, 9.27], "bonds_of_the_Ta_that_was_there_in_r2scan": "O at 1.83, O at 1.87, O at 1.96, O at 1.99, O at 2.12, O at 2.24 Å", "the_host_cells_atoms_by_number_of_bonds_in_r2scan": {"O": {"2": 53, "3": 22}, "Ta": {"5": 11, "6": 16, "7": 3}}, "structure_before_relaxing_made_from_the_r2scan_host": {"lattice_angstrom": [[11.624, -0.407, 0.183], [-0.397, 11.579, -0.076], [0.184, -0.077, 10.814]], "positions_angstrom": {"O1": [2.91, 5.74, 5.23], "O2": [9.47, 3.87, 9.41], "O3": [9.46, 6.57, 5.04], "O4": [4.05, 11.35, 11.11], "O5": [1.87, 8.79, 4.01], "O6": [4.8, 4.68, 3.79], "O7": [8.58, 9.22, 6.25], "O8": [9.9, 10.97, 2.96], "O9": [0.18, 5.49, 5.6], "O10": [2.19, 9.93, 1.69], "O11": [-0.23, 8.32, 6.18], "O12": [9.39, 3.57, 1.46], "O13": [-0.16, 4.14, 3.32], "O14": [2.23, 11.22, 5.72], "O15": [3.24, 1.93, 1.43], "O16": [4.48, 6.99, 6.96], "O17": [4.44, 8.81, 9.88], "O18": [5.48, 8.97, 5.09], "O19": [1.56, 3.87, 1.14], "O20": [4.92, 6.21, 9.63], "O21": [5.24, 0.93, 8.6], "O22": [9.74, 9.31, 0.92], "O23": [8.48, 1.84, 3.33], "O24": [10.16, 2.31, 7.24], "O25": [7.59, 8.34, 3.46], "O26": [4.18, 1.59, 3.75], "O27": [10.09, -0.37, 7.92], "O28": [4.41, 3.44, 9.27], "O29": [1.49, 6.33, 2.96], "O30": [11.2, 1.51, 1.53], "O31": [-0.09, 6.08, 8.19], "O32": [5.13, 4.33, 6.66], "O33": [-0.27, 8.4, 2.58], "O34": [5.94, 2.55, 2.35], "O35": [7.23, 10.84, 2.43], "O36": [6.73, 3.68, 8.77], "O37": [1.76, 13.21, -1.05], "O38": [2.32, 7.27, 9.05], "O39": [6.88, 7.98, 7.79], "O40": [6.9, 8.16, 10.64], "O41": [7.65, 4.67, 3.51], "O42": [7.25, 4.02, 0.59], "O43": [9.58, 0.05, 10.85], "O44": [4.47, 10.83, 3.06], "O45": [11.07, 4.9, 0.4], "O46": [9.02, 6.4, 2.07], "O47": [0.69, 7.58, 11.17], "O48": [9.08, 4.74, 6.98], "O49": [2.39, 8.75, 6.8], "O50": [6.99, 10.84, 4.9], "O51": [8.37, 1.56, 9.04], "O52": [4.29, 4.05, 0.85], "O53": [3.9, 2.04, 6.41], "O54": [9.53, 7.35, 7.84], "O55": [-0.35, 10.74, 5.89], "O56": [5.95, 5.96, 11.87], "O57": [0.88, 0.93, 7.91], "O58": [3.18, -1.08, 8.9], "O59": [7.08, 11.04, 7.51], "O60": [3.07, 7.34, 1.13], "O61": [5.25, 8.53, 2.11], "O62": [0.72, -0.31, 0.19], "O63": [7.61, 5.75, 9.79], "O64": [0.04, 9.92, 8.49], "O65": [0.96, 2.04, 5.49], "O66": [4.92, 9.73, 7.63], "O67": [6.52, 6.42, 5.03], "O68": [2.02, 0.41, 3.39], "O69": [6.92, -0.78, 10.13], "O70": [1.96, 4.55, 9.61], "O71": [7.03, 2.34, 6.74], "O72": [9.84, 0.5, 5.37], "O73": [8.9, 9.35, 9.11], "O74": [9.72, 6.78, 10.38], "O75": [2.49, 3.43, 3.85], "Ta76": [10.29, 7.63, 1.27], "Ta77": [10.3, 11.22, 1.13], "Ta78": [0.98, 6.12, 9.67], "Ta79": [8.75, 0.09, 3.91], "Ta80": [5.81, 4.73, 10.26], "Ta81": [4.82, 5.68, 5.52], "Ta82": [10.14, 9.24, 7.38], "Ta83": [10.43, 6.03, 6.7], "Ta84": [1.26, 9.54, 5.57], "Ta85": [11.37, 3.35, 1.74], "Ta86": [1.44, 5.05, 4.26], "Ta87": [9.15, 4.9, 10.83], "Ta88": [5.32, 2.56, 7.62], "Ta89": [5.12, -0.74, 9.55], "Ta90": [1.64, 8.18, 2.1], "Ta91": [2.95, 3.08, 10.59], "Ta92": [4.91, 7.6, 0.51], "Ta93": [6.03, 9.7, 3.36], "Ta94": [8.53, -0.27, 9.2], "Ta95": [7.65, 3.27, 2.39], "Ta96": [1.54, -0.26, 9.19], "Ta97": [6.67, 9.5, 6.53], "Ta98": [4.18, 3.25, 2.73], "Ta99": [2.67, 1.37, 5.02], "Ta100": [3.47, 0.06, 2.2], "Ta101": [11.16, 0.83, 6.7], "Ta102": [8.04, 6.6, 3.88], "Ta103": [8.47, 3.08, 7.84], "Ta104": [3.69, 8.22, 8.07], "W105": [7.98, 7.63, 9.27]}}, "gap_in_hse06_ev": 4.79, "gap_in_r2scan_ev": 3.71, "levels": [{"charges": "+1/0", "above_valence_edge_in_hse06_ev": 3.72, "below_conduction_edge_in_hse06_ev": 1.07, "above_valence_edge_in_r2scan_ev": 3.12}, {"charges": "0/−1", "above_valence_edge_in_hse06_ev": 4.31, "below_conduction_edge_in_hse06_ev": 0.48, "above_valence_edge_in_r2scan_ev": 3.6}, {"charges": "−1/−2", "above_valence_edge_in_hse06_ev": 4.77, "below_conduction_edge_in_hse06_ev": 0.02, "above_valence_edge_in_r2scan_ev": 3.81}], "vertical_levels": [{"from_charge": "+1", "to_charge": "0", "above_valence_edge_in_hse06_ev": 4.84, "below_conduction_edge_in_hse06_ev": -0.05, "notes_on_hse06": ["Here it lies within the conduction band."]}, {"from_charge": "0", "to_charge": "+1", "above_valence_edge_in_hse06_ev": 2.52, "below_conduction_edge_in_hse06_ev": 2.27}, {"from_charge": "−1", "to_charge": "0", "above_valence_edge_in_hse06_ev": 3.2, "below_conduction_edge_in_hse06_ev": 1.59}, {"from_charge": "−2", "to_charge": "−1", "above_valence_edge_in_hse06_ev": 4.04, "below_conduction_edge_in_hse06_ev": 0.75}], "u_by_charge_in_hse06_ev": {"0": 0.59, "−1": 0.46}, "states_in_hse06": [{"charge": "+1", "unpaired_electrons": 0, "lowest_of_the_charges_tried_at_fermi_levels": "below 3.72 eV", "formation_energy_in_r2scan_ev": 0.4, "correction_included_in_hse06_ev": 0.06, "bonds_of_the_added_W": "O at 1.74, O at 1.78, O at 1.90, O at 1.91, O at 2.10, O at 2.21 Å", "unpaired_electrons_tried_in_either_method": [0], "starts": {"HSE06": 1, "r²SCAN": 6}, "largest_force_ev_per_angstrom": 0.032}, {"charge": "0", "unpaired_electrons": 1, "carriers": "on or beside the defect", "lowest_of_the_charges_tried_at_fermi_levels": "above 3.72 eV and below 4.31 eV", "formation_energy_in_r2scan_ev": 3.52, "bonds_of_the_added_W": "O at 1.75, O at 1.90, O at 1.98, O at 2.00, O at 2.09, O at 2.14 Å", "atoms_with_most_spin": [{"atom": "W105", "spin": 0.72}], "unpaired_electrons_tried_in_either_method": [1], "starts": {"HSE06": 1, "r²SCAN": 6}, "largest_force_ev_per_angstrom": 0.018}, {"charge": "−1", "unpaired_electrons": 2, "carriers": "on or beside the defect", "lowest_of_the_charges_tried_at_fermi_levels": "above 4.31 eV and below 4.77 eV", "formation_energy_in_r2scan_ev": 7.13, "correction_included_in_hse06_ev": 0.05, "bonds_of_the_added_W": "O at 1.88, O at 1.93, O at 2.03, O at 2.04, O at 2.10, O at 2.13 Å", "atoms_with_most_spin": [{"atom": "W105", "spin": 1.42}], "other_minima": [{"uncorrected_energy_over_this_in_hse06_ev": 0.51, "unpaired_electrons": 0}], "unpaired_electrons_tried_in_either_method": [0, 2], "starts": {"HSE06": 2, "r²SCAN": 9}, "largest_force_ev_per_angstrom": 0.025}, {"charge": "−2", "unpaired_electrons": 3, "carriers": "on or beside the defect", "lowest_of_the_charges_tried_at_fermi_levels": "above 4.77 eV", "formation_energy_in_r2scan_ev": 10.94, "correction_included_in_hse06_ev": 0.2, "bonds_of_the_added_W": "O at 1.98, O at 2.00, O at 2.04, O at 2.07, O at 2.08, O at 2.18 Å", "atoms_with_most_spin": [{"atom": "W105", "spin": 1.98}], "other_minima": [{"uncorrected_energy_over_this_in_hse06_ev": -0.04, "unpaired_electrons": 1, "carriers": "some trapped elsewhere in the film"}], "unpaired_electrons_tried_in_either_method": [1, 3], "starts": {"HSE06": 4, "r²SCAN": 11}, "largest_force_ev_per_angstrom": 0.027, "relaxed_positions_of_atoms_that_moved_over_0.15_angstrom": {"O62": [0.63, -0.25, 0.08], "O63": [7.62, 5.7, 9.94], "O73": [8.96, 9.43, 8.95], "W105": [8.17, 7.58, 9.27]}}]}